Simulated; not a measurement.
{"formula": "Li3P7", "space_group": "P2_12_12_1", "property": "large polarons", "method": {"name": "r²SCAN, by Fröhlich's model and Feynman's solution of it, from the band masses, the Born charges and the vibrations at Γ", "program": "dft", "known_error": "In our tests on six simple semiconductors and halides, the electrons' coupling lay within 20% of the value that follows from measurements in five (listed by Devreese, arXiv:cond-mat/0004497) and was half of it in CuCl (whose measured phonon we took from memory), and holes, edges of d or f bands and compounds of Pb, Bi or Po weren't tested."}, "notes": ["Masses are in electron masses, at the polar phonons' energy from each band edge, and α is the Fröhlich coupling. The model leaves out short-range forces, which can trap a carrier whatever its α.", "Here k is in the reciprocal vectors of the cell that is given.", "The remaining notes are on the crystal's structure and ground state.", "The gap in r²SCAN is typically 20 to 30% too narrow, by our tests."], "values": {"electron_frohlich_coupling": 1.42, "electron_polaron_binding_meV": 47, "electron_polaron_mass_m_e": 1.5, "hole_frohlich_coupling": 1.76, "hole_polaron_binding_meV": 59, "hole_polaron_mass_m_e": 2.6, "mean_longitudinal_polar_phonon_meV": 32}, "structure": {"cell": {"a": 7.625, "b": 9.831, "c": 10.536}, "sites": [["Li", "4a", 0.0703, 0.0255, 0.0147], ["Li", "4a", 0.0977, 0.801, 0.8093], ["Li", "4a", 0.1508, 0.6929, 0.3161], ["P", "4a", 0.0334, 0.9298, 0.2343], ["P", "4a", 0.0339, 0.9436, 0.566], ["P", "4a", 0.0945, 0.6334, 0.0048], ["P", "4a", 0.1265, 0.2816, 0.0046], ["P", "4a", 0.1366, 0.0483, 0.3882], ["P", "4a", 0.1841, 0.4287, 0.6178], ["P", "4a", 0.218, 0.3747, 0.1805]], "relaxed_in": "r²SCAN", "starting_structure": "a calculated one from the Materials Project"}, "ground_state": {"method": "r²SCAN", "program": "dft", "energy_above_hull_meV_per_atom": 3, "magnetic_order": "none"}, "notes_on_the_results": {"notes": ["ε∞ is 6.14 and ε₀ is 9.84, and 1/ε∞ − 1/ε₀, as a mean over directions, is 0.0612. The longitudinal polar modes that screen most lie between 21 and 47 meV.", "Electrons, at a point near k = (0.35, 0, 0): the conductivity mass is 1.1, and α uses ⟨√m⟩² = 1.2. Summed over the polar modes, α is 1.42, and with a mean phonon of 32 meV the length √(ħ/2mω) is 9.9 Å. The polaron is bound by 46.9 meV, and its mass is 1.5. Another valley at a point near k = (0, 0.46, 0.01), 0.09 eV further from the gap, is left out.", "Holes, at Γ: the conductivity mass is 1.8, and α uses ⟨√m⟩² = 1.9. Summed over the polar modes, α is 1.76, and with a mean phonon of 33 meV the length √(ħ/2mω) is 7.8 Å. The polaron is bound by 59.1 meV, and its mass is 2.6. With the band's anisotropy, the coupling is taken to add to the polaron's mass as α = 1.98 would in a round band."]}, "run_times": {"this_property": ["r²SCAN DFPT Γ-point phonons, permittivity and Born charges with their ground state (40 atoms, 24 k-points, further k-points of its own for the field's response): 3.8 min on 16 vCPUs (AMD EPYC).", "r²SCAN single point with band energies, 5 runs (40 atoms, 3×3×3 k-mesh): from 19 s (bands at 8 k-points) to 72 s (bands at 98 k-points) on 16 vCPUs (Intel Xeon), summing to 3.1 min.", "Together these used 1.9 vCPU-hours."]}}